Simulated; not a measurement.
{"formula": "RhSbSe4", "space_group": "C2/m", "property": "relaxed structure and formation energy", "method": {"name": "r²SCAN+rVV10", "program": "dft", "known_error": "On layered crystals in our tests, it missed measured formation enthalpies by 0.08 eV per atom and volumes by 1.9% on average. Its competing phases and elements may have used any of our builds. Put on one zero, their energies agreed within 0.13 meV per atom in nine of ten, but about one magnetic run in fifty ended in another state."}, "notes": ["A learned potential took the relaxation's first steps, and DFT finished it. No distortion of lower symmetry was looked for, except any that an order of spins or orbitals brings, so the crystal may be unstable against one.", "The values with spin–orbit coupling rest on a further run, with no atom moved. All the others leave it out.", "The hull is built from a list of measured and predicted phases of these elements, in the same method. Most of those were relaxed by a learned potential and then loosely by DFT, which in a few left the potential's cell as it was.", "In our tests the cohesive energies of 22 transition metals missed by 0.4 eV per atom on average, and a compound carries its elements' errors in proportion.", "A label such as Se1 counts that element's sites, in the structure's order.", "The formation energy is relative to fcc Rh, rhombohedral Sb and trigonal Se.", "Our list of phases has no other structure of this formula, so none was compared."], "caution": "Some of these results are doubtful; see the notes after them.", "values": {"formation_energy_eV_per_atom": -0.407, "energy_above_hull_meV_per_atom": 0, "cohesive_energy_eV_per_atom": 3.64, "band_gap_eV": 0.43, "gap_is_direct": false, "least_direct_gap_eV": 0.73, "density_g_per_cm3": 6.34, "volume_Å3_per_atom": 23.61, "magnetic_order": "none", "formation_energy_with_spin_orbit_eV_per_atom": -0.403, "band_gap_with_spin_orbit_eV": 0.39, "least_direct_gap_with_spin_orbit_eV": 0.69, "dimensions_of_bonding": 2, "is_polar": false, "nearest_neighbours_Å": {"Rh–Se": 2.49, "Sb–Se": 2.64}, "neighbours": {"Rh": "6 Se (2 at 2.49 and 4 at 2.51 Å) [RhSe₆ octahedron, angles 84 to 96°]", "Sb": "6 Se (2 at 2.64 and 4 at 2.70 Å) [SbSe₆ octahedron, angles 84 to 96°]", "Se1": "1 Rh at 2.49 Å and 2 Sb at 2.70 Å", "Se2": "2 Rh at 2.51 Å and 1 Sb at 2.64 Å"}, "shortest_distances_of_other_pairs_Å": {"Rh–Sb": 3.73, "Rh–Rh": 3.74, "Sb–Sb": 3.74}, "lowest_mixture_of_other_formulas": [{"formula": "Rh3Se8", "space_group": "R-3", "share_of_atoms": 0.579, "formation_energy_eV_per_atom": -0.474, "structure_is_from": "the Materials Project"}, {"formula": "Sb2Se3", "space_group": "Pnma", "share_of_atoms": 0.395, "formation_energy_eV_per_atom": -0.289, "structure_is_from": "the Materials Project"}, {"formula": "RhSbSe", "space_group": "P2_13", "share_of_atoms": 0.026, "formation_energy_eV_per_atom": -0.651, "structure_is_from": "the Materials Project"}], "energy_above_that_mixture_meV_per_atom": -1}, "structure": {"cell": {"a": 11.935, "b": 3.738, "c": 6.463, "beta": 100.68}, "sites": [["Rh", "2a", 0, 0, 0], ["Sb", "2d", 0, 0.5, 0.5], ["Se", "4i", 0.1279, 0, 0.3518], ["Se", "4i", 0.3839, 0, 0.1098]], "relaxed_in": "r²SCAN+rVV10", "before_relaxation": {"source": "a calculated one from the Alexandria database", "space_group": "C2/m", "cell": {"a": 12.526, "b": 3.795, "c": 6.551, "beta": 100.01}, "sites": [["Rh", "2a", 0, 0, 0], ["Sb", "2d", 0, 0.5, 0.5], ["Se", "4i", 0.1224, 0, 0.3479], ["Se", "4i", 0.3899, 0, 0.1113]]}}, "notes_on_the_results": {"notes": ["With a gap as narrow as this crystal's, r²SCAN+rVV10 can put the wrong valley lowest, as it does in Ge.", "Through its 6 Se, Rh shares edges with 2 Rh and 4 Sb. Through its 6 Se, Sb shares edges with 4 Rh and 2 Sb.", "The strongest bonds, judged by their lengths, form layers, and the shortest contact between those is Se–Se at 3.68 Å.", "The relaxed crystal is itself among the listed phases, one from Alexandria.", "No moments survive from a start with parallel spins.", "The band gap is indirect, from Γ to the zone-boundary point k = (0.5, 0.5, −0.5). The least direct gap lies at Γ. Here k is in the reciprocal axes of the conventional cell.", "In r²SCAN+rVV10, a gap as narrow as this crystal's is often half the real one, or less."]}, "run_times": {"relaxation_and_ground_state": ["The learned potential PET-MAD, first guess at the structure, which DFT may not use (6 atoms): 10 s on 4 vCPUs (Intel Xeon).", "r²SCAN+rVV10 single point, 3 runs (6 atoms): from 6 s (72 k-points, spin-polarised) to 12 s (288 k-points) on 4 vCPUs (AMD EPYC), summing to 26 s.", "r²SCAN+rVV10 relaxation, 2 runs (6 atoms): 9 s (288 k-points, 5 steps) and 12 s (128 k-points, 8 steps) on 16 vCPUs (AMD EPYC).", "r²SCAN+rVV10 single point with band energies (6 atoms, 160 k-points, bands at 238 k-points): 12 s on 16 vCPUs (AMD EPYC).", "r²SCAN+rVV10 single point with band energies (6 atoms, 160 k-points, bands at 13 k-points): 5 s on 4 vCPUs (AMD EPYC).", "r²SCAN+rVV10+SOC single point with band energies (6 atoms, 96 k-points, bands at 12 k-points): 8 s on 16 vCPUs (AMD EPYC).", "Together these used 14 vCPU-minutes."]}}